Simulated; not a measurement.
{"formula": "NaCd2AlSe4", "space_group": "I-42m", "property": "spin–orbit splittings at the band edges", "method": {"name": "r²SCAN with spin–orbit coupling", "program": "dft", "known_error": "In our tests on 11 semiconductors with no atom heavier than tellurium, r²SCAN's split-off energies were typically 5% under the measured ones (in Carrier and Wei, arXiv:cond-mat/0403409), while its gaps are usually too narrow, and its spin splittings have had only one test against measurement (Sakano et al., arXiv:1205.3005)."}, "notes": ["The bands, and so the gap, were made self-consistent with spin–orbit coupling, with no atom moved.", "The remaining notes are on the crystal's structure and ground state.", "The gap in r²SCAN+rVV10 is typically 20 to 30% too narrow, by our tests."], "values": {"r²SCAN_gap_without_the_coupling_eV": 1.92, "r²SCAN_gap_with_the_coupling_eV": 1.85, "valence_top_at": "Γ", "conduction_bottom_at": "Γ", "valence_spin_splitting_meV": 0, "valence_spin_splitting_coefficient_α_eV_Å": 0.11, "conduction_spin_splitting_meV": 0, "conduction_spin_splitting_coefficient_α_eV_Å": "under 0.05"}, "structure": {"cell": {"a": 6.333, "c": 10.834}, "sites": [["Na", "2a", 0, 0, 0], ["Cd", "4d", 0, 0.5, 0.25], ["Al", "2b", 0, 0, 0.5], ["Se", "8i", 0.2228, 0.2228, 0.3801]], "relaxed_in": "r²SCAN+rVV10", "starting_structure": "a calculated one from the Alexandria database"}, "ground_state": {"method": "r²SCAN+rVV10", "program": "dft", "energy_above_hull_meV_per_atom": 14, "magnetic_order": "none"}, "notes_on_the_results": {"notes": ["Without the coupling, neither edge is a threefold level that lies clear of the other bands, so no split-off energy is given.", "Spins at the valence edge: the band's two branches lie within 1 meV of each other. Near Γ they part by 2αk, with a linear coefficient α of 0.11 eV Å across [0 0 1] and next to nothing along it. The spins turn the opposite way to k as k goes round the point, in Dresselhaus's pattern. Their component along any one axis makes up at most 50% of their squared length, with each direction of k weighted by its splitting squared. Rashba's pattern makes up 0% of the spins' squared length, with the same weights.", "Spins at the conduction edge: the band's two branches lie within 1 meV of each other. Near Γ they have no splitting that is linear in k, or one with a coefficient under 0.05 eV Å. The fit gives about 0.007, which is too small to be resolved here."]}, "run_times": {"this_property": ["r²SCAN single point, 2 runs (8 atoms): 10 s (75 k-points) and 16 s (200 k-points) on 4 vCPUs (Intel Xeon).", "r²SCAN single point with band energies, 2 runs (8 atoms, 75 k-points): 11 s (bands at 14 k-points) and 24 s (bands at 49 k-points) on 4 vCPUs (Intel Xeon).", "r²SCAN+SOC single point with band energies (8 atoms, 75 k-points, with a search for the band edges over many further k-points): 31 s on 16 vCPUs (Intel Xeon).", "Together these used 12 vCPU-minutes."]}}